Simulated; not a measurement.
{"formula": "TlAgCeBr6", "space_group": "P-31c", "property": "Bader charges", "method": {"name": "r²SCAN+rVV10, with Bader's analysis of the density", "program": "our DFT code", "known_error": "In our tests on over 100 crystals, our DFT code's and VASP's mean charges of an element differed by 0.01 e in the median, and by about 0.3 e at most, in perchlorates, where our DFT code's match a calculation with all the electrons."}, "notes": ["A Bader charge is not an oxidation state: in a salt it's usually smaller, and in an alloy it also counts how the atoms share the space.", "Our own script averages the atoms' charges, and gives any maximum of the density on a bond between two like atoms of a non-metal or metalloid to those atoms.", "The values leave out spin–orbit coupling.", "The remaining notes are on the crystal's structure and ground state.", "r²SCAN leaves the 4f electron of trivalent Ce at the Fermi level, which can make an insulator a metal. A partly filled 4f shell has several states in r²SCAN, and a calculation can end in one that is up to 0.1 eV per atom above the lowest.", "r²SCAN+rVV10 puts Cu's and Ag's filled d levels too high, so such a compound's gap is typically 1 to 2 eV too narrow, and can close."], "caution": "The crystal's structure or ground state is in some doubt; see the notes after the results.", "structure": {"cell": {"a": 7.189, "c": 13.942}, "sites": [["Tl", "2b", 0, 0, 0], ["Ag", "2c", "1/3", "2/3", 0.25], ["Ce", "2d", "2/3", "1/3", 0.25], ["Br", "12i", 0.0048, 0.3679, 0.6317]], "relaxed_in": "r²SCAN+rVV10", "starting_structure": "a calculated one from the Alexandria database"}, "values": {"mean_charges_e": {"Tl": 0.73, "Ag": 0.56, "Ce": 2.05, "Br": -0.56}, "mean_basin_volumes_Å3": {"Tl": 31.6, "Ag": 19.7, "Ce": 19.0, "Br": 39.3}}, "ground_state": {"method": "r²SCAN+rVV10", "program": "our DFT code", "energy_above_hull_meV_per_atom": 41, "magnetic_order": "none"}, "notes_on_the_results": {"notes": ["The remaining notes are on the crystal's structure and ground state.", "Its Ce comes out tetravalent, with no moment, which is doubtful in a compound without N, O, F or Cl: in our tests Ce was trivalent in all 30 such compounds that had a gap and a measured structure, though most of their formulas ask for that. So the real crystal, if it exists, may have moments on Ce, and then a narrower gap or none, whatever the method's usual error."]}, "run_times": {"this_property": ["Our DFT code, r²SCAN+rVV10 single point with Bader charges (18 atoms, 75 k-points): 69 s on 16 vCPUs (Intel Xeon)."]}}